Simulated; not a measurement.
{"formula": "MgAu2In", "space_group": "Fm-3m", "property": "Bader charges", "method": {"name": "r²SCAN, with Bader's analysis of the density", "program": "our DFT code", "known_error": "In our tests on over 100 crystals, our DFT code's and VASP's mean charges of an element differed by 0.01 e in the median, and by about 0.3 e at most, in perchlorates, where our DFT code's match a calculation with all the electrons."}, "notes": ["A Bader charge is not an oxidation state: in a salt it's usually smaller, and in an alloy it also counts how the atoms share the space.", "Our own script averages the atoms' charges, and gives any maximum of the density on a bond between two like atoms of a non-metal or metalloid to those atoms.", "Electrons between the atoms, as in an electride, count as an atom's unless the density has a maximum there.", "The values leave out spin–orbit coupling."], "caution": "The crystal's structure or ground state is in some doubt; see the notes after the results.", "structure": {"cell": {"a": 6.683}, "sites": [["Mg", "4a", 0, 0, 0], ["Au", "8c", 0.25, 0.25, 0.25], ["In", "4b", 0.5, 0.5, 0.5]], "relaxed_in": "r²SCAN", "starting_structure": "a calculated one from the Alexandria database"}, "values": {"mean_charges_e": {"Mg": 1.64, "Au": -1.14, "In": 0.64}, "mean_basin_volumes_Å3": {"Mg": 5.9, "Au": 25.7, "In": 17.3}}, "ground_state": {"method": "r²SCAN", "program": "our DFT code", "energy_above_hull_meV_per_atom": 40, "magnetic_order": "none"}, "notes_on_the_results": {"notes": ["The remaining notes are on the crystal's structure and ground state.", "Another structure of this formula, one built by analogy with a form of MgAu₂Ga, in space group P6_3/mmc, lies 10 meV per atom below the crystal."]}, "run_times": {"this_property": ["Our DFT code, r²SCAN single point with Bader charges (4 atoms, 14×14×14 k-mesh): 12 s on 4 vCPUs (Intel Xeon)."]}}